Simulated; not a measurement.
{"title": "GaH(g) → GaH*, on InN(000-1)-2×2 with In adatoms", "sort": "adsorption of a growth species", "process": "epitaxy on InN from the vapour, or its doping, pretreatment or contamination", "equation": "GaH(g) → GaH*", "surface": "InN(000-1)-2×2 with In adatoms: the face that ends in N, with one adatom over a hollow and one rest atom in each 2×2 unit. It is clean. In the equation, * marks a group on the surface.", "molecules": ["gallium monohydride"], "series": [{"series": "adsorption of a growth species, as the crystal changes (reaction: GaH(g) → GaH*; face: (000-1)-2×2 with metal adatoms; cover: none)", "what_changes": "the crystal", "here": "InN"}, {"series": "adsorption of a growth species, as the reaction changes (crystal: InN; face: (000-1)-2×2 with metal adatoms; cover: none)", "what_changes": "the reaction", "here": "GaH(g) → GaH*"}, {"series": "adsorption of a growth species, as the face changes (reaction: GaH(g) → GaH*; crystal: InN; cover: none)", "what_changes": "the face", "here": "(000-1)-2×2 with metal adatoms"}], "method": {"slab": "The slab has 8 atomic layers, and was built at the bulk's r²SCAN+rVV10 lattice constants. Its lowest two layers are held, as is the underside's ending of H on three dangling bonds in four and NH₃ on the fourth. The top's reconstruction and cover were chosen, and weren't tested against others. For this record DFT relaxed all but the 45 held atoms of the slab's 120 (In₅₁N₅₁H₁₈), in a periodic cell of 12.25 by 12.25 Å at 120° (1.30 nm²) that is 27.5 Å high.", "dft": "Plane-wave PAW DFT in our DFT code, with a cutoff of 510 eV (around which the plane waves fade out), a 2×2 mesh of k-points shifted from Γ by 0.5 and 0.5 of a step, Gaussian smearing of 0.02 eV and a dipole correction. Each gas is one molecule in a box, at the same cutoff. Structures were converged on r²SCAN+rVV10's own forces, to 0.03 eV/Å unless a doubt says otherwise, by our optimiser, in which a learned potential only chooses the next point. Each energy is then a single point with a search for lower electronic states, magnetic ones included. The values in HSE06-D3(BJ), rev-vdW-DF2 and RPBE are such single points on r²SCAN+rVV10's structures, and not those methods' own minima or saddles. RPBE has no dispersion term, so can put a state that dispersion binds, as it does a large adsorbed molecule, far too high.", "search": "Where a state's sites or forms were searched, that was done with the potential PET-MAD (PET-MAD-S 1.6, learned from r²SCAN without spin), with D3(BJ) added. DFT relaxed the lowest few, and its lowest is given, passing over any that were seen to have split or swapped atoms. A lower form may exist."}, "known_errors": ["This sort of step hasn't been checked against measurements. Where 17 of our saddles' energies from the gas were set against experiments, mostly for small molecules on silicon and metals, r²SCAN+rVV10 was off by 0.38 eV on average (70% of their mean size), and too low in 16. On the same structures the error was 0.30 eV (55%) in rev-vdW-DF2, 0.28 eV (51%) in RPBE.", "On our structures, mostly of non-metals, VASP's single points repeated 133 of r²SCAN+rVV10's barriers to 0.008 eV on average (1% of their mean size), and 159 reaction energies to 0.012 eV (1%). A finer k-mesh moved such values by under 0.01 eV on average (under 1%), and by 0.17 eV at most.", "Energies are electronic ones, extrapolated to no smearing, with no zero-point, thermal or entropy terms and no spin–orbit coupling. They hold for this slab and coverage, and the slab's size wasn't varied for this case."], "doubts": ["Some of these results are doubtful; see the notes after them."], "values": [{"quantity": "adsorption energy", "definition": "The energy with the molecule in the lowest place that was found, less that of the surface and the molecule apart, so it's negative where it binds. No path from the gas was calculated.", "eV": {"r²SCAN+rVV10": -4.16, "HSE06-D3(BJ)": -4.3, "rev-vdW-DF2": -3.67, "RPBE": -3.25}, "agreement": "The slab's 3 methods with dispersion agree on the sign, and span 0.63 eV, or 15% of r²SCAN+rVV10's value. RPBE, without dispersion, has the same sign as r²SCAN+rVV10."}], "states": {"about": "All of these are r²SCAN+rVV10's, unless a key names another method. An atom's number is its place in the cell, and a bonded neighbour is any atom within about 1.3 times the sum of the covalent radii, which at a saddle can be a mere contact. A slab's gap and edges are those of the whole thin slab at its k-points, surface states and underside included, so they aren't the material's own. Those points omit Γ, so they can overstate even the slab's gap, and serve only to compare states. Where a molecule has no bound empty level, its LUMO is a state of its box. The dipole is the whole cell's, and is positive where its positive end is on top.", "each": [{"state": "the surface", "formula": "In₅₁N₅₁H₁₈", "forms_relaxed_by_dft": 1, "gap_eV": {"r²SCAN+rVV10": 0.56, "HSE06-D3(BJ)": 0.95}, "band_edges_from_the_vacuum_eV": {"r²SCAN+rVV10": {"highest_filled": -4.68, "lowest_empty": -4.12}, "HSE06-D3(BJ)": {"highest_filled": -4.73, "lowest_empty": -3.78}}, "dipole_e_Å": 0.0}, {"state": "GaH in the gas", "formula": "GaH", "bonded_neighbours_Å": {"Ga1": "H2 1.67", "H2": "Ga1 1.67"}, "bader_charges_e": {"Ga1": 0.51, "H2": -0.51}, "homo_lumo_gap_eV": {"r²SCAN+rVV10": 3.02, "HSE06-D3(BJ)": 3.52}}, {"state": "GaH on the surface", "formula": "GaIn₅₁N₅₁H₁₉", "forms_relaxed_by_dft": 4, "bonded_neighbours_Å": {"Ga121": "H122 1.54, N3 2.00, N1 2.02, N6 2.19", "H122": "Ga121 1.54"}, "bader_charges_e": {"Ga121": 1.44, "H122": -0.36}, "gap_eV": {"r²SCAN+rVV10": 0.23, "HSE06-D3(BJ)": 0.5}, "band_edges_from_the_vacuum_eV": {"r²SCAN+rVV10": {"highest_filled": -4.71, "lowest_empty": -4.48}, "HSE06-D3(BJ)": {"highest_filled": -4.75, "lowest_empty": -4.25}}, "dipole_e_Å": -0.27, "positions_Å": "N1 3.93 0.26 17.82; N3 1.27 1.72 17.68; N6 3.83 3.47 17.93; Ga121 2.91 1.69 18.82; H122 2.86 1.80 20.36"}]}, "notes_on_the_results": {"doubts": ["With the molecule on it, the slab's own N1–In120 parted, so the adsorption energy includes that opening."]}, "run_times": ["relaxations with the learned potential PET-MAD and D3(BJ) (122 atoms): 152 s on 8 vCPUs (AMD EPYC).", "r²SCAN+rVV10 relaxation in our DFT code, with the learned potential PET-MAD choosing the steps, 5 runs (120 to 122 atoms): 75 to 204 s each on 16 vCPUs (AMD EPYC, Intel Xeon).", "r²SCAN+rVV10 single point in our DFT code, with a search for lower electronic states, 5 runs (120 to 122 atoms): 229 to 443 s each on 16 vCPUs (AMD EPYC, AMD EPYC 9755, Intel Xeon).", "rev-vdW-DF2 single point in our DFT code, with a search for lower electronic states, 2 runs (120 to 122 atoms): 149 to 319 s each on 16 vCPUs (AMD EPYC, AMD EPYC 9755).", "RPBE single point in our DFT code, with a search for lower electronic states, 2 runs (120 to 122 atoms): 148 to 229 s each on 16 vCPUs (AMD EPYC, AMD EPYC 9755).", "HSE06-D3(BJ) single point in our DFT code, with a search for lower electronic states, 2 runs (120 to 122 atoms): 27 to 30 s each on one H100.", "r²SCAN+rVV10 relaxation of a molecule in our DFT code, with the learned potential PET-MAD choosing the steps (2 atoms): 13 s on 8 vCPUs (AMD EPYC).", "r²SCAN+rVV10 single point of a molecule in our DFT code, with a search for lower electronic states (2 atoms): 20 s on 8 vCPUs (AMD EPYC).", "rev-vdW-DF2 single point of a molecule in our DFT code, with a search for lower electronic states (2 atoms): 9 s on 8 vCPUs (AMD EPYC).", "RPBE single point of a molecule in our DFT code, with a search for lower electronic states (2 atoms): 7 s on 8 vCPUs (AMD EPYC).", "HSE06-D3(BJ) single point of a molecule in our DFT code, with a search for lower electronic states (2 atoms): 10 s on 8 vCPUs (AMD EPYC).", "ωB97M-V single point of a molecule in our DFT code, with a search for lower electronic states (2 atoms): 28 s on 8 vCPUs (AMD EPYC)."]}